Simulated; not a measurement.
{"formula": "Mg14InAl", "space_group": "P4/mmm", "property": "optical response and colour of a metal", "method": {"name": "r²SCAN", "program": "dft", "known_error": "In our tests on 21 metals, its reflectance near 633 nm missed the measured one by 4 percentage points in the median, but by 19 to 28 in copper, TiN and AuAl₂, and in an earlier test by 38 in VN."}, "notes": ["The spectrum is that of independent particles, without local fields or spin–orbit coupling. The free electrons' damping isn't calculated, but taken as 0.1 eV. The transitions between bands are smeared by 0.1 eV, and their lifetimes, which would smooth peaks and dips, are left out.", "A reflectance is a flat surface's at normal incidence, and the colour is that of its mirror reflection in daylight. They and ε are means over polarisations. The film is free-standing and has that mean ε, and the sunlight is AM1.5G. The sphere is far smaller than the wavelength, and a value for a range is a mean over photon energy.", "The lowest plasmon is taken as the first energy at which ε₁ rises through zero with an ε₂ under 2, or under 5 if that zero is sharp. The strongest peak of energy loss can lie far higher. Over 8 eV ε₁ often grazes zero, so the plasmon can be many eV wide, and another zero could have counted. Its energy hasn't been tested against measurement."], "values": {"unscreened_plasma_energy_of_free_electrons_eV": 7.33, "least_unscreened_plasma_energy_over_polarisations_eV": 7.27, "polarisation_of_plasmon_and_onset": "none, as they are those of the mean ε", "lowest_plasmon_eV": 11.3, "interband_onset_eV": null, "reflectance_percent": {"450 nm": 89, "550 nm": 89, "633 nm": 89, "650 nm": 88}, "permittivity_at_633_nm": {"ε1": -32, "ε2": 12}, "interband_ε2": {"0.5 eV": 118, "0.75 eV": 72, "1 eV": 52, "1.25 eV": 42, "1.5 eV": 23, "2 eV": 11, "3 eV": 3.2, "5 eV": 0.64}, "plasmonic_quality_−ε1/ε2_at_633_nm": 2.6, "colour_CIELAB": {"L*": 96, "a*": 0, "b*": 0, "C*": 0}, "sunlight_absorbed_by_an_opaque_piece_percent": 11, "daylight_through_a_10_nm_film_percent": 22, "width_of_hyperbolic_range_eV": 0.0, "absorption_of_a_small_sphere_in_water_um2_per_um3": {"400 to 700 nm": 5.2, "700 to 1350 nm": 1.2}, "mean_interband_ε2_from_800_to_2500_nm": 61}, "structure": {"cell": {"a": 6.293, "c": 8.925}, "sites": [["Mg", "1a", 0, 0, 0], ["Mg", "1c", 0.5, 0.5, 0], ["Mg", "2e", 0, 0.5, 0.5], ["Mg", "2f", 0, 0.5, 0], ["Mg", "8r", 0.2528, 0.2528, 0.2569], ["In", "1b", 0, 0, 0.5], ["Al", "1d", 0.5, 0.5, 0.5]], "relaxed_in": "r²SCAN", "starting_structure": "a calculated one from the Alexandria database"}, "ground_state": {"method": "r²SCAN", "program": "dft", "energy_above_hull_meV_per_atom": 18, "magnetic_order": "none"}, "notes_on_the_results": {"notes": ["The free electrons' plasma energy is 7.33 eV (7.3 across c and 7.4 along c). With the transitions between bands, the lowest plasmon lies at 11.30 eV, where the mean ε₁ rises through zero and ε₂, with the free electrons' part, is 0.06.", "The mean ε₂ of the transitions between bands is already over 1 at 0.3 eV, the lowest energy that is looked at, so no onset is given. But it falls under 1 higher up. Counting only energies below 5 eV, it stays there longest from 4.28 eV, and that stretch lasts up to 20 eV, as far as is looked. A clear window, in which it stays under 1 just above the plasmon, is looked for only where the plasmon lies under 5 eV.", "At 633 nm, depending on the polarisation, it reflects 88% across c and 90% along c, a contrast of 2 points.", "The absorption of a small sphere of it in water has no strong, clear peak between 0.5 and 5 eV, but rises to 298 μm² per μm³ by 5 eV. The sphere's plasmon needs ε₁ near −3.5 and a small ε₂."]}, "run_times": {"this_property": ["r²SCAN single point with independent-particle optics (16 atoms, 245 k-points, 181 bands, k·p interpolation between the k-points): 2.1 min on 4 vCPUs (AMD EPYC)."]}}